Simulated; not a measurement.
{"formula": "KCl", "space_group": "Fm-3m", "property": "the elastic constants, and the bulk, shear and Young's moduli, in HSE06+D3", "method": {"name": "small strains in HSE06, starting from the crystal as relaxed in HSE06+D3", "program": "dft", "run_in": "HSE06+D3", "as_run": ["The DFT code strained the relaxed crystal in HSE06+D3. Its stresses are corrected for a coarse k-mesh by runs of r²SCAN+rVV10."], "in_general": "The crystal is relaxed in HSE06, with D3 dispersion if its ground state is in HSE06+D3 or has layers, chains or molecules, and strained slightly along each independent direction, in its magnetic order. Each cell's atoms are relaxed on a coarse k-mesh, and r²SCAN's change of stress on a fine one corrects for that, except in magnetic, correlated or nearly gapless insulators. The moduli are Hill's means at 0 K. The DFT code relaxes the crystal and each strained cell's atoms, and gives the stresses. Our own scripts combine them and fit the constants."}, "notes": ["The DFT code strained the relaxed crystal in HSE06+D3. Its stresses are corrected for a coarse k-mesh by runs of r²SCAN+rVV10."], "caution": "Some of these results are doubtful; see the notes after them.", "values": {"bulk_modulus_in_HSE06+D3_in_GPa": 21, "shear_modulus_in_HSE06+D3_in_GPa": 11, "Young's_modulus_in_HSE06+D3_in_GPa": 28}, "structure": {"cell": {"a": 6.194}, "sites": [["K", "4a", 0, 0, 0], ["Cl", "4b", 0.5, 0.5, 0.5]], "relaxed_in": "HSE06+D3", "starting_structure": "a measured one from the Crystallography Open Database"}, "notes_on_the_results": {"notes": ["Elastic constants in GPa (atoms relaxed under strains of about 1%): C₁₁ = 53.0, C₁₂ = 5.1, C₄₄ = 6.0.", "A polycrystal, by Hill's mean: bulk modulus 21.1 GPa, shear modulus 10.9 GPa, Young's modulus 27.9 GPa, Poisson's ratio 0.28. The crystal is so anisotropic that the mean is only a rough guide, since Reuss's and Voigt's bounds put the shear modulus between 8.6 and 13.2 GPa.", "Held at the hybrid's lattice and not its own, and with its atoms relaxed, r²SCAN+rVV10 gives a bulk modulus of 23.1 GPa and a shear modulus of 11.3 GPa."]}, "run_times": {"this_calculation": ["r²SCAN+rVV10 relaxation in a fixed cell for the elastic constants, 3 runs (2 atoms, 7×7×7 k-mesh, 1 step): 13 to 20 s each on 4 vCPUs (Intel Xeon), summing to 46 s.", "HSE06+D3 relaxation in a fixed cell for the elastic constants, 2 runs (2 atoms, 4×4×4 k-mesh, 1 step): 3 to 6 s each on 16 vCPUs (Intel Xeon).", "r²SCAN+rVV10 single point for the elastic constants, 4 runs (2 atoms): from 2 s (4×4×4 k-mesh) to 7 s (7×7×7 k-mesh) on 4 vCPUs (Intel Xeon), summing to 18 s.", "Together these used 6.7 vCPU-minutes."]}}